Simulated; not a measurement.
{"material": "amorphous SiO₂/largely crystalline HfO₂ with an oxide layer of 75% Gd and 25% In", "family": "dipole layers between amorphous silica and largely crystalline hafnia", "design": {"dopant": "Gd", "codopant": "In", "share": 25}, "added_cations_1e14_per_cm2": {"Gd": 5.44, "In": 1.81}, "method": "Learned potentials made this structure. NEP89 quenched the two films, and PET-MAD relaxed them, and then, with every mass set to 25 u, melted the middle of the stack at 5000 K, held it at 3200 K for 4.5 ps, cooled it to 1400 K in 9 ps and then to 100 K, and relaxed it. r²SCAN in VASP at 420 eV (PAW, Γ point, dipole correction) then relaxed it for up to 12 steps, towards 0.12 eV/Å. Atoms tagged 0 stayed where the potentials put them, and those tagged 2 moved as one body. A threshold shift is the vacuum step of a blank, which is the same stack with a layer of HfO₂, less this stack's. The learned potential is poor for open 4f shells, so it melted Y in place of Gd, and only the DFT relaxation tells the two apart. There Gd is trivalent, with its 4f electrons held in the core, so their levels are left out of the gap. Our DFT code has no PAW file of Eu, Gd or Yb with 4f in the core, so VASP calculated these cells. The undoped ones are our DFT code's.", "check_against_measurements": "This method missed its check: for six elements, differences between mean shifts were 0.32 V off, where 0.25 was allowed and predicting no change gives 0.44. That supports a large change's direction, and not its size. The other quantities are unchecked. Measured with Gd alone, in other stacks: about −0.35 V from a cap of unknown dose, though +0.11 V without the gate's silicon overlayer (Caraveo-Frescas et al., Applied Physics Letters, 2012). No measured shift was compared for In.", "limits": "There is no silicon channel, gate metal or fixed charge, and the layer was put at the interface by hand. The potentials have no explicit long-range electrostatics. PET-MAD's energies favour large dipoles more than r²SCAN's do, so it probably exaggerates differences between layers. The slab's free faces can set its gap. The melt's height is fixed by an assumed volume for each oxide, which the added thickness mostly repeats.", "note": "This is one small glass. Its step scatters from glass to glass by 0.6 to 1.2 V, depending on the layer, so only the mean of many is a prediction. A state's shares are of its weight inside VASP's PAW spheres, and another division would give other shares.", "zero_of_the_shifts": "The blank only adds HfO₂ to HfO₂, which should shift nothing, yet its vacuum step lies 0.26 ± 0.05 V from that of the stack with no layer, for an unknown cause. So the zero of these shifts is unsure by about that much, and those from the blank were mostly more negative than the measured ones.", "threshold_shift_of_all_cells_V": {"mean": -0.324, "standard_error": 0.075, "cells": 127, "mean_from_the_stack_with_no_layer": -0.064}, "r2SCAN": {"vacuum_step_hafnia_less_silica_eV": -1.198, "slab_gap_eV": 3.917, "highest_filled_state_shares": {"O": 0.95, "Si": 0.0, "Hf": 0.01, "Gd": 0.03, "In": 0.01}, "lowest_empty_state_shares": {"O": 0.33, "Si": 0.01, "Hf": 0.27, "Gd": 0.13, "In": 0.25}, "threshold_shift_V": -0.624, "largest_force_left_eV_per_angstrom": 0.248, "dopants": {"Gd": {"effective_coordination_number": 5.4, "oxygen_bond_angstrom": 2.306, "share_of_its_oxygens_on_Si": 0.31, "share_of_its_oxygens_on_Hf": 0.65}, "In": {"effective_coordination_number": 4.58, "oxygen_bond_angstrom": 2.131, "share_of_its_oxygens_on_Si": 0.3, "share_of_its_oxygens_on_Hf": 0.7}}, "Si_O_Si_bridges": 44, "oxygens_on_one_Si": 8, "O_O_bonds": 0}, "structure_from_the_learned_potentials": {"cell_angstrom": [10.5, 10.5, 29.0], "elements": "O O Si O O O O O O Si Si Si Si O O Si O Si O O O Si Si O O Si O O Si O O O O Si O Si Si O O Si O O O O O O O O Si O O O Si O O O O Si Si Si Si O Si Si O O O O O Si O O Hf O O Hf O Hf Hf O O O Hf Hf O O Hf O Hf O Hf O O O Hf O Hf O O O O O Hf O O O O O O O O O O O O O O O O Hf O O Hf Hf O O O Hf O O Hf Hf O O O Hf O O Hf Hf O Hf Hf Hf Gd In O Gd O O O O Gd O O O O O O Gd Gd O Gd In", "tags": "11001001010010001110111011101010100111100110100101100101011000010011101021212121212121112222221211111221222211121111211111121122221122221221212211111111111111111111", "positions_angstrom": [[2.495, 0.764, 14.189], [4.559, 8.653, 9.788], [0.344, 5.976, 6.093], [9.718, 9.804, 5.282], [4.273, 4.22, 10.467], [4.152, 6.838, 7.78], [7.251, 0.693, 5.166], [8.674, 4.32, 11.172], [0.529, 8.757, 7.4], [7.164, 7.803, 12.472], [0.458, 9.596, 8.772], [3.5, 6.407, 6.353], [3.789, 5.084, 11.788], [6.832, 5.11, 6.643], [0.654, 3.058, 7.825], [5.507, 4.121, 6.511], [6.935, 0.026, 9.662], [9.665, 8.371, 11.01], [7.845, 5.598, 9.033], [6.113, 8.684, 7.786], [3.923, 1.79, 9.781], [4.932, 3.087, 9.543], [8.329, 5.772, 10.571], [4.323, 5.068, 5.896], [0.476, 8.836, 11.906], [1.844, 9.427, 11.233], [4.766, 4.881, 13.051], [5.189, 3.599, 8.02], [0.495, 2.125, 9.118], [5.562, 2.706, 5.639], [7.21, 6.454, 11.551], [8.28, 10.356, 7.369], [5.59, 0.605, 11.975], [6.818, 10.139, 8.052], [4.544, 0.043, 5.25], [2.736, 1.886, 10.889], [3.036, 2.27, 13.942], [5.647, 8.407, 12.311], [9.654, 9.275, 9.667], [5.759, 1.071, 5.803], [3.595, 9.379, 7.4], [4.065, 6.572, 11.181], [7.985, 1.622, 11.832], [9.48, 6.137, 7.023], [6.34, 2.537, 10.135], [8.721, 3.647, 7.373], [3.735, 7.748, 5.391], [1.719, 9.03, 9.664], [0.486, 8.895, 5.766], [9.635, 2.204, 9.988], [9.596, 6.807, 10.581], [1.92, 6.02, 6.571], [4.563, 8.34, 8.204], [10.034, 2.828, 12.766], [1.916, 9.595, 5.321], [3.161, 2.479, 12.325], [0.292, 7.362, 5.197], [4.4, 8.09, 11.284], [6.635, 1.11, 10.884], [8.717, 0.44, 5.898], [3.476, 9.358, 5.772], [0.119, 4.393, 5.614], [10.071, 3.192, 6.608], [9.113, 2.78, 11.413], [9.642, 1.796, 5.896], [0.574, 0.648, 8.396], [3.18, 8.918, 12.007], [1.942, 0.519, 11.255], [5.479, 10.427, 17.829], [8.234, 5.179, 7.51], [6.711, 4.942, 16.662], [5.866, 0.78, 7.399], [6.668, 5.857, 22.307], [1.21, 5.839, 17.917], [4.919, 6.97, 22.016], [6.782, 6.567, 17.932], [6.666, 4.484, 23.78], [6.434, 1.525, 18.601], [1.42, 3.193, 23.408], [8.021, 2.725, 18.84], [3.17, 4.484, 23.778], [5.115, 2.947, 18.814], [8.419, 8.444, 23.403], [1.962, 4.532, 16.423], [1.421, 9.699, 21.821], [10.191, 0.404, 20.064], [8.653, 4.429, 16.055], [8.3, 8.051, 17.843], [3.168, 5.857, 22.305], [3.168, 9.734, 23.779], [10.169, 0.61, 22.304], [10.169, 4.487, 23.78], [3.169, 2.043, 23.834], [6.669, 7.293, 23.832], [1.48, 9.853, 19.475], [1.42, 4.448, 21.824], [4.862, 4.687, 19.636], [3.104, 5.437, 20.24], [8.214, 0.319, 17.963], [0.1, 8.385, 19.104], [9.678, 9.963, 14.791], [8.417, 4.448, 21.825], [8.419, 3.193, 23.407], [4.82, 6.122, 18.323], [10.169, 2.045, 23.832], [3.168, 7.293, 23.83], [4.919, 1.722, 22.017], [10.169, 7.296, 23.831], [2.285, 3.548, 18.098], [0.533, 7.998, 16.047], [8.795, 5.412, 18.062], [8.417, 9.698, 21.819], [8.36, 8.769, 11.883], [10.203, 5.67, 20.231], [0.156, 4.707, 15.509], [6.521, 0.435, 20.205], [8.418, 6.973, 22.016], [6.345, 8.203, 19.519], [6.787, 5.368, 19.988], [9.547, 7.787, 14.494], [8.88, 6.546, 15.881], [6.729, 0.326, 14.832], [9.827, 1.604, 18.215], [6.668, 0.608, 22.307], [3.188, 0.257, 20.191], [3.16, 8.687, 18.633], [10.168, 9.736, 23.773], [1.42, 8.443, 23.404], [4.918, 9.695, 21.822], [1.42, 1.725, 22.017], [8.682, 4.366, 19.765], [1.388, 4.614, 19.568], [4.92, 4.446, 21.822], [6.67, 2.043, 23.833], [6.669, 9.734, 23.778], [4.919, 8.441, 23.406], [3.514, 5.619, 15.923], [8.418, 1.724, 22.016], [3.168, 0.608, 22.308], [10.144, 7.092, 17.586], [1.418, 6.973, 22.015], [4.827, 9.488, 19.56], [10.168, 5.859, 22.308], [4.92, 3.192, 23.405], [1.426, 10.013, 15.669], [3.807, 7.53, 16.829], [10.402, 3.182, 19.416], [5.447, 4.266, 14.9], [2.141, 3.418, 14.631], [5.894, 7.755, 16.589], [3.41, 9.079, 15.488], [9.394, 2.435, 16.417], [8.45, 9.288, 19.647], [7.638, 3.544, 14.599], [4.533, 2.246, 14.587], [1.59, 2.726, 10.132], [2.214, 5.025, 12.091], [7.508, 7.794, 14.037], [0.973, 0.385, 17.742], [4.769, 10.442, 13.883], [8.539, 1.454, 14.287], [10.233, 6.472, 13.31], [7.134, 9.462, 16.427], [0.668, 4.626, 13.324]]}, "structure_after_r2SCAN": {"cell_angstrom": [10.5, 10.5, 29.0], "elements": "O O Si O O O O O O Si Si Si Si O O Si O Si O O O Si Si O O Si O O Si O O O O Si O Si Si O O Si O O O O O O O O Si O O O Si O O O O Si Si Si Si O Si Si O O O O O Si O O Hf O O Hf O Hf Hf O O O Hf Hf O O Hf O Hf O Hf O O O Hf O Hf O O O O O Hf O O O O O O O O O O O O O O O O Hf O O Hf Hf O O O Hf O O Hf Hf O O O Hf O O Hf Hf O Hf Hf Hf Gd In O Gd O O O O Gd O O O O O O Gd Gd O Gd In", "tags": "11001001010010001110111011101010100111100110100101100101011000010011101021212121212121112222221211111221222211121111211111121122221122221221212211111111111111111111", "positions_angstrom": [[2.533, 0.342, 14.006], [4.551, 8.595, 9.796], [0.344, 5.976, 6.093], [9.718, 9.804, 5.282], [4.186, 4.067, 10.392], [4.152, 6.838, 7.78], [7.251, 0.693, 5.166], [8.684, 4.23, 11.173], [0.529, 8.757, 7.4], [7.152, 7.683, 12.419], [0.458, 9.596, 8.772], [3.5, 6.407, 6.353], [3.868, 4.932, 11.744], [6.832, 5.11, 6.643], [0.654, 3.058, 7.825], [5.507, 4.121, 6.511], [6.938, -0.05, 9.649], [9.624, 8.322, 10.955], [7.832, 5.539, 9.034], [6.113, 8.684, 7.786], [3.895, 1.652, 9.657], [4.903, 2.969, 9.483], [8.343, 5.68, 10.561], [4.323, 5.068, 5.896], [0.436, 8.73, 11.886], [1.818, 9.301, 11.21], [4.972, 4.681, 12.883], [5.189, 3.599, 8.02], [0.488, 2.114, 9.102], [5.562, 2.706, 5.639], [7.208, 6.339, 11.524], [8.28, 10.356, 7.369], [5.597, 0.445, 11.941], [6.818, 10.139, 8.052], [4.544, 0.043, 5.25], [2.739, 1.738, 10.802], [3.027, 1.869, 13.814], [5.619, 8.251, 12.297], [9.644, 9.288, 9.662], [5.759, 1.071, 5.803], [3.595, 9.379, 7.4], [4.095, 6.425, 11.118], [7.986, 1.492, 11.746], [9.48, 6.137, 7.023], [6.291, 2.436, 10.127], [8.721, 3.647, 7.373], [3.735, 7.748, 5.391], [1.689, 8.926, 9.638], [0.486, 8.895, 5.766], [9.594, 2.179, 9.896], [9.564, 6.768, 10.509], [1.92, 6.02, 6.571], [4.563, 8.34, 8.204], [10.106, 2.579, 12.625], [1.916, 9.595, 5.321], [3.224, 2.245, 12.246], [0.292, 7.362, 5.197], [4.373, 7.948, 11.249], [6.615, 1.009, 10.862], [8.717, 0.44, 5.898], [3.476, 9.358, 5.772], [0.119, 4.393, 5.614], [10.071, 3.192, 6.608], [9.095, 2.671, 11.356], [9.642, 1.796, 5.896], [0.574, 0.648, 8.396], [3.137, 8.744, 11.978], [1.914, 0.391, 11.179], [5.588, 9.721, 17.58], [8.234, 5.179, 7.51], [6.844, 4.262, 16.537], [5.866, 0.78, 7.399], [6.778, 5.107, 22.038], [1.335, 5.243, 17.769], [5.029, 6.221, 21.747], [6.86, 5.933, 17.744], [6.776, 3.734, 23.51], [6.573, 0.817, 18.313], [1.53, 2.444, 23.138], [8.149, 2.006, 18.668], [3.28, 3.735, 23.509], [5.276, 2.23, 18.577], [8.529, 7.694, 23.134], [2.09, 4.015, 16.272], [1.532, 8.949, 21.551], [10.312, -0.256, 19.809], [8.75, 3.878, 15.85], [8.413, 7.356, 17.616], [3.278, 5.107, 22.035], [3.278, 8.984, 23.51], [10.279, -0.139, 22.034], [10.279, 3.737, 23.511], [3.279, 1.294, 23.565], [6.779, 6.544, 23.563], [1.586, 9.189, 19.229], [1.53, 3.698, 21.554], [4.969, 3.974, 19.364], [3.231, 4.729, 20.005], [8.35, -0.331, 17.675], [0.237, 7.735, 18.791], [9.704, 9.421, 14.704], [8.527, 3.699, 21.555], [8.529, 2.443, 23.138], [4.924, 5.425, 18.089], [10.279, 1.295, 23.562], [3.278, 6.543, 23.56], [5.029, 0.972, 21.747], [10.279, 6.546, 23.562], [2.473, 2.968, 17.88], [0.617, 7.389, 15.803], [8.936, 4.772, 17.827], [8.527, 8.948, 21.55], [8.292, 8.697, 11.805], [10.302, 4.961, 19.996], [0.25, 4.346, 15.465], [6.622, -0.266, 19.929], [8.528, 6.223, 21.746], [6.425, 7.514, 19.256], [6.894, 4.66, 19.735], [9.619, 7.294, 14.355], [8.849, 5.99, 15.603], [6.785, -0.024, 14.776], [9.939, 0.978, 17.97], [6.778, -0.142, 22.037], [3.3, -0.441, 19.944], [3.262, 8.039, 18.381], [10.278, 8.987, 23.504], [1.53, 7.694, 23.134], [5.028, 8.945, 21.553], [1.53, 0.975, 21.747], [8.781, 3.69, 19.502], [1.505, 3.952, 19.347], [5.03, 3.696, 21.552], [6.78, 1.294, 23.563], [6.779, 8.985, 23.509], [5.029, 7.691, 23.136], [3.604, 5.087, 15.689], [8.528, 0.974, 21.746], [3.278, -0.142, 22.038], [10.246, 6.416, 17.322], [1.528, 6.224, 21.745], [4.938, 8.823, 19.31], [10.278, 5.109, 22.038], [5.03, 2.442, 23.136], [1.519, 9.461, 15.472], [3.919, 6.981, 16.574], [10.523, 2.54, 19.119], [5.561, 3.839, 14.708], [2.049, 2.927, 14.511], [5.999, 7.055, 16.342], [3.546, 8.604, 15.291], [9.494, 1.887, 16.199], [8.578, 8.645, 19.369], [7.75, 3.076, 14.362], [4.503, 1.884, 14.504], [1.583, 2.652, 10.149], [2.34, 4.864, 12.193], [7.55, 7.622, 13.966], [1.094, -0.22, 17.531], [4.806, 10.09, 13.83], [8.624, 0.973, 14.112], [10.264, 6.103, 13.062], [7.29, 8.788, 16.088], [0.73, 4.292, 13.244]]}, "run_times": ["melt and quench of 2 cells with the learned potential PET-MAD, 64 runs (164 atoms): 2,525 to 8,018 s each on 4 vCPUs (AMD EPYC, Intel Xeon).", "r²SCAN relaxation in VASP, 128 runs (164 atoms): 1,011 to 12,956 s each on 16 vCPUs (AMD EPYC, Intel Xeon).", "HSE06 single point in VASP, 4 runs (164 atoms): 1,352 to 2,880 s each on 16 vCPUs (AMD EPYC)."]}